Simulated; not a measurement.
{"material": "amorphous Nb₇₀Si₂₂Ta₈ oxide", "family": "optical oxide films and glasses", "design": {"base": "Nb", "second": "Ta", "second_percent": 8, "third": "Si", "third_percent": 22, "fourth": null, "fourth_percent": 0}, "nominal_atomic_percent": {"Nb": 20.65, "O": 70.5, "Si": 6.49, "Ta": 2.36}, "method": "The learned potential PET-MAD-S 1.6 cooled 6 melts of about 100 atoms (starting temperature 3400 to 4000 K) at 75 to 89 K/ps, with its pressure corrected to DFT's, to 45% of their starting temperature, and then to 300 K in a few ps. r²SCAN+rVV10 then relaxed each glass's atoms and volume at 0 K. Springs kept the hot anions from pairing. So fast a quench leaves more disorder than a real glass has, and the composition may really crystallise or unmix. VASP then calculated the cells in r²SCAN+rVV10 at one k-point, without spin. A cell counts as relaxed if no force is over 0.15 eV/Å. A learned potential proposes how the ions follow a strain or a field, and directions in which it slides are pinned. That can leave one cell's modulus a fifth too high. The moduli are Voigt's averages, an upper bound. Neighbours are counted within 1.32 times the cation's usual distance to its three nearest anions, and their means are over the cations. The mean bond length averages each kind of bond's median. The formation energy is from the elements' crystals and molecules, whose runs had their own cutoff and k-meshes, with no correction. The electrons' responses are plain r²SCAN's. The spectrum is of independent electrons on a finer mesh, with the empty bands raised by HSE06's shift. Tauc's line is fitted where α is 30,000 to 200,000 per cm, and no gap is given where it ends well below the cells' lowest transitions. The index is at 633 nm, from ε∞ in a finite field, with that spectrum's dispersion.", "check_against_measurements": {"summary": "Against measurements on dense films and bulk glasses of oxides and oxynitrides, this method's mean error, and its root-mean-square error in a change, were: density 1% low and 5% (45 cases); Young's modulus 18% low and 21% (29 cases); index 1% high and 3% (34 cases); dielectric constant κ 3% low and 37% (76 cases); Tauc gap 13% low and 23% (31 cases, and 1 with no value). Over amorphous materials of all sorts, they were 1% high and 2% for 50 bond lengths, and 1% high and 13% for 53 coordination numbers. No formation energy or thermal conductivity was compared.", "properties": {"density": {"bar": "met", "least_change_taken_as_resolved": "12%"}, "Young's modulus": {"bar": "missed, with an error in a change of 21% (23% among films), against a bar of 11% and 64% for predicting no change", "least_change_taken_as_resolved": "26%"}, "refractive index": {"bar": "missed, with an error in a change of 4.1% among films, against a bar of 3.5% and 19% for predicting no change", "least_change_taken_as_resolved": "7%"}, "dielectric constant κ": {"bar": "missed, with an error in a change of 37% (45% among films), against a bar of 15% and 90% for predicting no change", "least_change_taken_as_resolved": "57%"}, "Tauc gap": {"bar": "missed, with an error in a change of 23%, against a bar of 9% and 39% for predicting no change", "least_change_taken_as_resolved": "26%"}, "mean bond length": {"bar": "missed, with an error in a change of 2.7% among films, against a bar of 2% and 22% for predicting no change", "least_change_taken_as_resolved": "4%"}, "mean coordination number": {"bar": "missed, with an error in a change of 13% (15% among films), against a bar of 10% and 69% for predicting no change", "least_change_taken_as_resolved": "17%"}}}, "density_g_per_cm3": {"mean": 4.126, "standard_error": 0.1, "cells": 6}, "youngs_modulus_gpa": {"mean": 73.955, "standard_error": 5.399, "cells": 6}, "refractive_index": {"mean": 2.042, "standard_error": 0.028, "cells": 4}, "static_dielectric_constant": {"mean": 17.349, "standard_error": 1.145, "cells": 4}, "tauc_gap_ev": {"mean": 4.318, "standard_error": 0.051, "cells": 4}, "mean_coordination": {"mean": 5.164, "standard_error": 0.064, "cells": 6}, "mean_bond_length_angstrom": {"mean": 1.893, "standard_error": 0.008, "cells": 6}, "formation_energy_ev_per_atom": {"mean": -2.878, "standard_error": 0.004, "cells": 6}, "reuss_lower_bound_on_youngs_modulus_gpa": 65.816, "neighbours": {"Nb": {"O": {"number": 5.492, "median_distance_angstrom": 1.949}}, "O": {"Nb": {"number": 1.61, "median_distance_angstrom": 1.949}, "Si": {"number": 0.369, "median_distance_angstrom": 1.624}, "Ta": {"number": 0.182, "median_distance_angstrom": 1.937}}, "Si": {"O": {"number": 4.0, "median_distance_angstrom": 1.624}}, "Ta": {"O": {"number": 5.5, "median_distance_angstrom": 1.937}}}, "spectrum": {"note": "Near and below the gap it includes the defect states that so fast a quench leaves.", "photon_energy_ev": [3.3, 3.8, 4.3, 4.8, 5.3, 5.8, 6.3, 6.8, 7.3], "epsilon_2": [0.0, 0.0, 0.013, 0.814, 2.93, 4.768, 5.202, 4.881, 4.231]}, "notes_on_the_results": {"remarks": ["HSE06's highest filled and lowest empty levels at Γ, which may be a defect's, lie 4.44, 4.27, 4.46, 4.42 eV apart in the cells. It puts the six levels on each side of the gap 1.07 eV further apart, on average, than r²SCAN does.", "Tauc's line is fitted to the cells' mean r²SCAN spectrum of independent electrons, raised by that much, where α is 30,000 to 200,000 cm⁻¹. α first reaches 10,000 cm⁻¹ at 4.45 eV and 100,000 cm⁻¹ at 4.90 eV.", "The cells' own indices are 2.006, 2.016, 2.018, 2.125, and those cells' mean density is 4.189 g/cm³."]}, "run_times": ["melt and quench on the learned potential PET-MAD-S 1.6 (with VASP's single points, to correct its pressure), 6 runs (98 to 102 atoms): 3,848 to 7,537 s each on 4 vCPUs (AMD EPYC, Intel Xeon).", "r²SCAN+rVV10 relaxation in VASP, 6 runs (98 to 102 atoms): 366 to 1,666 s each on 16 vCPUs (AMD EPYC, Intel Xeon).", "r²SCAN response to a field in VASP, 4 runs (98 to 102 atoms): 2,218 to 6,834 s each on 16 vCPUs (AMD EPYC, Intel Xeon).", "r²SCAN+rVV10 force constants in VASP, 4 runs (98 to 102 atoms): 722 to 1,459 s each on 16 vCPUs (AMD EPYC).", "r²SCAN+rVV10 elastic constants in VASP, 6 runs (98 to 102 atoms): 1,107 to 2,062 s each on 16 vCPUs (AMD EPYC, Intel Xeon).", "HSE06 levels in VASP, 4 runs (98 to 102 atoms): 251 to 360 s each on 16 vCPUs (AMD EPYC).", "r²SCAN optical spectrum in VASP, 4 runs (98 to 102 atoms): 623 to 1,226 s each on 16 vCPUs (AMD EPYC)."]}